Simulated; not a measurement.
{"material": "amorphous SiO₂/largely crystalline HfO₂ with an oxide layer of 50% Ga and 50% Y", "family": "dipole layers between amorphous silica and largely crystalline hafnia", "design": {"dopant": "Ga", "codopant": "Y", "share": 50}, "added_cations_1e14_per_cm2": {"Ga": 3.63, "Y": 3.63}, "method": "Learned potentials made this structure. NEP89 quenched the two films, and PET-MAD relaxed them, and then, with every mass set to 25 u, melted the middle of the stack at 5000 K, held it at 3200 K for 4.5 ps, cooled it to 1400 K in 9 ps and then to 100 K, and relaxed it. r²SCAN at 500 eV (PAW, Γ point, dipole correction) then relaxed it for up to 12 steps, towards 0.12 eV/Å. Atoms tagged 0 stayed where the potentials put them, and those tagged 2 moved as one body. The undoped stacks' and crystalline oxides' values were calculated beforehand in the DFT code, with the same PAW files. A threshold shift is the vacuum step of a blank, which is the same stack with a layer of HfO₂, less this stack's.", "check_against_measurements": "This method missed its check: for six elements, differences between mean shifts were 0.32 V off, where 0.25 was allowed and predicting no change gives 0.44. That supports a large change's direction, and not its size. The other quantities are unchecked. No measured shift was compared for Ga. Measured with Y alone, in other stacks: −0.14 V for 0.1 nm of its oxide, and −0.22 V for 0.7 nm (Zheng et al., IEEE Transactions on Electron Devices, 2022).", "limits": "There is no silicon channel, gate metal or fixed charge, and the layer was put at the interface by hand. The potentials have no explicit long-range electrostatics. PET-MAD's energies favour large dipoles more than r²SCAN's do, so it probably exaggerates differences between layers. The slab's free faces can set its gap. The melt's height is fixed by an assumed volume for each oxide, which the added thickness mostly repeats.", "note": "This is one small glass. Its step scatters from glass to glass by 0.6 to 1.2 V, depending on the layer, so only the mean of many is a prediction. A state's shares are as the DFT code divides it among the atoms, and another division would give other shares.", "zero_of_the_shifts": "The blank only adds HfO₂ to HfO₂, which should shift nothing, yet its vacuum step lies 0.26 ± 0.05 V from that of the stack with no layer, for an unknown cause. So the zero of these shifts is unsure by about that much, and those from the blank were mostly more negative than the measured ones. This layer's mean shift is negative from the blank and positive from the stack with no layer, so the calculation doesn't show which way it moves a threshold.", "threshold_shift_of_all_cells_V": {"mean": -0.249, "standard_error": 0.071, "cells": 126, "mean_from_the_stack_with_no_layer": 0.009}, "r2SCAN": {"vacuum_step_hafnia_less_silica_eV": -0.93, "slab_gap_eV": 4.103, "highest_filled_state_shares": {"Si": 0.0, "O": 0.95, "Hf": 0.05, "Ga": 0.0, "Y": 0.01}, "lowest_empty_state_shares": {"Si": 0.02, "O": 0.59, "Hf": 0.18, "Ga": 0.17, "Y": 0.05}, "threshold_shift_V": -1.092, "largest_force_left_eV_per_angstrom": 0.097, "dopants": {"Ga": {"effective_coordination_number": 4.43, "oxygen_bond_angstrom": 1.885, "share_of_its_oxygens_on_Si": 0.07, "share_of_its_oxygens_on_Hf": 0.8}, "Y": {"effective_coordination_number": 5.58, "oxygen_bond_angstrom": 2.274, "share_of_its_oxygens_on_Si": 0.27, "share_of_its_oxygens_on_Hf": 0.82}}, "Si_O_Si_bridges": 42, "oxygens_on_one_Si": 12, "O_O_bonds": 0}, "structure_from_the_learned_potentials": {"cell_angstrom": [10.5, 10.5, 29.0], "elements": "Si O O Si O O Si O O O O O O O O O O O Si Si O Si O O O O Si Si O O Si O O Si Si O Si O Si Si O O O O Si Si O O O O O O O Si Si O O O Si Si Si O O Si O O O Si O O O Si O Hf Hf O Hf O O O Hf O O Hf O O O O O O Hf Hf Hf O O O O Hf O Hf Hf O O Hf Hf O O Hf O Hf Hf O Hf O Hf O Hf O O O O O Hf O O Hf O O O Hf O O O O O O O O O O O Hf O Hf O O Ga O Ga O Y Ga Y Ga O Y Y O O O O O O O", "tags": "11011001011100100110111101100100010001010000011110010010001101101000101011122212211221222112121122221112122112222112111122112212112121122122111211111111111111111111", "positions_angstrom": [[2.817, 9.212, 11.098], [3.452, 6.676, 9.818], [6.627, 9.704, 5.453], [9.312, 2.721, 11.972], [6.502, 10.404, 12.718], [6.718, 4.893, 7.647], [4.509, 2.993, 8.36], [5.885, 2.931, 9.21], [7.6, 8.615, 7.744], [10.059, 3.061, 10.571], [5.459, 6.147, 11.482], [9.012, 10.156, 12.432], [5.556, 5.339, 5.309], [1.045, 4.351, 5.97], [3.879, 9.824, 9.985], [8.348, 3.036, 8.31], [1.243, 9.675, 5.584], [7.434, 4.855, 10.165], [10.483, 7.212, 14.326], [0.204, 8.68, 6.36], [3.476, 7.943, 11.898], [7.686, 0.274, 11.662], [2.412, 10.192, 12.353], [9.341, 8.837, 9.908], [4.457, 6.346, 7.429], [7.957, 1.897, 11.598], [3.865, 6.44, 11.374], [7.862, 9.688, 6.529], [9.864, 2.401, 6.273], [2.031, 2.3, 10.549], [4.021, 10.445, 8.469], [7.293, 3.114, 5.862], [2.915, 6.08, 5.336], [0.68, 2.265, 9.695], [3.371, 5.82, 8.492], [4.822, 3.277, 6.78], [7.117, 3.914, 8.89], [9.013, 4.11, 12.794], [1.555, 5.878, 6.226], [6.96, 6.219, 10.917], [3.652, 4.265, 8.909], [3.831, 10.454, 5.349], [1.917, 5.953, 7.807], [3.85, 1.557, 8.559], [6.113, 4.17, 6.308], [0.218, 9.539, 9.434], [7.066, 7.5, 9.963], [5.522, 6.102, 17.803], [7.274, 10.169, 10.171], [1.891, 1.73, 6.202], [5.171, 9.845, 7.488], [8.964, 6.367, 14.602], [8.015, 0.734, 7.018], [0.844, 2.901, 6.706], [8.829, 7.256, 18.912], [9.223, 9.119, 5.852], [2.683, 10.059, 7.634], [0.941, 3.118, 8.32], [9.098, 5.688, 13.033], [7.801, 8.813, 9.394], [2.395, 0.167, 6.147], [1.055, 6.956, 15.463], [6.485, 8.131, 15.262], [8.362, 2.306, 6.839], [1.397, 8.944, 10.366], [4.749, 7.971, 5.43], [0.517, 7.113, 5.968], [4.431, 6.442, 5.815], [7.948, 6.425, 12.187], [0.293, 8.938, 7.967], [0.222, 0.684, 9.465], [5.069, 9.499, 5.888], [2.47, 0.54, 19.882], [9.341, 0.181, 17.902], [3.02, 3.155, 11.999], [3.719, 9.103, 21.871], [4.836, 7.355, 22.16], [6.201, 0.352, 23.632], [2.349, 7.395, 19.782], [3.717, 5.608, 21.872], [4.834, 0.354, 22.157], [2.488, 1.293, 17.373], [5.165, 0.187, 19.979], [7.5, 9.097, 23.261], [3.719, 2.106, 21.87], [10.232, 7.189, 19.755], [8.969, 5.601, 21.872], [6.245, 2.098, 21.674], [8.644, 0.348, 23.683], [5.13, 1.771, 17.823], [0.61, 0.119, 13.316], [2.251, 9.102, 23.265], [1.422, 5.495, 19.496], [3.395, 3.855, 23.684], [8.539, 8.678, 18.198], [5.146, 3.982, 20.046], [8.644, 3.846, 23.682], [4.834, 3.856, 22.158], [8.648, 7.349, 23.689], [7.496, 2.097, 23.258], [6.658, 9.191, 19.539], [8.382, 5.981, 17.931], [1.682, 4.006, 15.554], [2.248, 2.104, 23.26], [6.15, 2.34, 16.183], [0.952, 3.854, 23.634], [8.97, 9.097, 21.871], [3.971, 7.423, 18.415], [6.207, 0.447, 15.308], [10.088, 7.349, 22.163], [10.084, 3.849, 22.158], [0.999, 9.092, 21.681], [7.499, 5.598, 23.261], [2.386, 2.022, 13.496], [1.44, 9.283, 19.6], [3.4, 7.356, 23.691], [1.209, 2.142, 19.563], [7.73, 0.335, 19.214], [0.625, 9.577, 17.712], [4.343, 2.306, 15.179], [6.247, 9.095, 21.677], [6.207, 7.349, 23.634], [2.404, 2.253, 15.515], [2.341, 3.745, 19.469], [6.202, 3.852, 23.632], [2.248, 5.604, 23.264], [10.415, 0.223, 19.998], [0.995, 2.098, 21.676], [0.282, 5.104, 17.822], [9.186, 3.867, 18.322], [6.246, 5.599, 21.676], [1.224, 0.465, 15.172], [0.996, 5.598, 21.678], [10.35, 3.861, 20.038], [3.667, 9.74, 15.495], [3.394, 0.355, 23.682], [8.968, 2.096, 21.868], [5.063, 7.34, 20.06], [0.957, 7.348, 23.639], [0.953, 0.354, 23.633], [7.732, 2.637, 17.513], [6.326, 5.521, 19.605], [6.55, 4.154, 15.53], [10.084, 0.348, 22.159], [4.663, 2.251, 12.049], [10.3, 1.856, 12.904], [1.486, 5.512, 16.457], [7.749, 4.086, 19.676], [3.879, 0.603, 18.611], [10.282, 2.103, 18.084], [6.499, 2.198, 19.492], [2.107, 10.015, 16.582], [7.937, 9.624, 14.419], [5.39, 9.393, 16.067], [3.131, 5.178, 12.032], [6.973, 6.118, 16.112], [4.536, 0.709, 13.51], [3.102, 9.294, 18.155], [2.695, 6.024, 17.733], [7.585, 7.289, 19.979], [10.282, 8.797, 14.118], [0.092, 6.359, 12.902], [5.574, 8.891, 17.85], [8.83, 0.141, 16.061]]}, "structure_after_r2SCAN": {"cell_angstrom": [10.5, 10.5, 29.0], "elements": "Si O O Si O O Si O O O O O O O O O O O Si Si O Si O O O O Si Si O O Si O O Si Si O Si O Si Si O O O O Si Si O O O O O O O Si Si O O O Si Si Si O O Si O O O Si O O O Si O Hf Hf O Hf O O O Hf O O Hf O O O O O O Hf Hf Hf O O O O Hf O Hf Hf O O Hf Hf O O Hf O Hf Hf O Hf O Hf O Hf O O O O O Hf O O Hf O O O Hf O O O O O O O O O O O Hf O Hf O O Ga O Ga O Y Ga Y Ga O Y Y O O O O O O O", "tags": "11011001011100100110111101100100010001010000011110010010001101101000101011122212211221222112121122221112122112222112111122112212112121122122111211111111111111111111", "positions_angstrom": [[2.832, 9.207, 11.08], [3.465, 6.674, 9.815], [6.627, 9.704, 5.453], [9.322, 2.814, 11.953], [6.574, 10.422, 12.571], [6.718, 4.893, 7.647], [4.509, 2.993, 8.36], [5.886, 2.934, 9.208], [7.6, 8.615, 7.744], [10.083, 3.088, 10.546], [5.46, 6.154, 11.499], [9.107, 10.282, 12.272], [5.556, 5.339, 5.309], [1.045, 4.351, 5.97], [3.902, 9.793, 9.965], [8.348, 3.036, 8.31], [1.243, 9.675, 5.584], [7.42, 4.909, 10.134], [10.626, 7.32, 14.122], [0.204, 8.68, 6.36], [3.462, 7.934, 11.897], [7.751, 0.372, 11.548], [2.51, 10.224, 12.31], [9.336, 8.774, 9.9], [4.457, 6.346, 7.429], [7.957, 2.009, 11.56], [3.865, 6.439, 11.373], [7.862, 9.688, 6.529], [9.864, 2.401, 6.273], [2.019, 2.234, 10.533], [4.021, 10.445, 8.469], [7.293, 3.114, 5.862], [2.915, 6.08, 5.336], [0.668, 2.244, 9.679], [3.371, 5.82, 8.492], [4.822, 3.277, 6.78], [7.117, 3.914, 8.89], [9.037, 4.243, 12.699], [1.555, 5.878, 6.226], [6.939, 6.274, 10.884], [3.652, 4.265, 8.909], [3.831, 10.454, 5.349], [1.917, 5.953, 7.807], [3.85, 1.557, 8.559], [6.113, 4.17, 6.308], [0.196, 9.525, 9.442], [6.974, 7.582, 9.956], [5.639, 6.122, 17.604], [7.354, 10.272, 10.05], [1.891, 1.73, 6.202], [5.171, 9.845, 7.488], [9.099, 6.51, 14.453], [8.015, 0.734, 7.018], [0.844, 2.901, 6.706], [8.96, 7.254, 18.701], [9.223, 9.119, 5.852], [2.683, 10.059, 7.634], [0.941, 3.118, 8.32], [9.169, 5.82, 12.894], [7.799, 8.837, 9.377], [2.395, 0.167, 6.147], [1.222, 7.015, 15.22], [6.57, 8.17, 15.058], [8.362, 2.306, 6.839], [1.398, 8.969, 10.366], [4.749, 7.971, 5.43], [0.517, 7.113, 5.968], [4.431, 6.442, 5.815], [7.975, 6.543, 12.104], [0.293, 8.938, 7.967], [0.17, 0.676, 9.448], [5.069, 9.499, 5.888], [2.627, 0.554, 19.731], [9.486, 0.194, 17.711], [3.015, 3.16, 11.938], [3.866, 9.109, 21.662], [4.984, 7.36, 21.95], [6.349, 0.357, 23.423], [2.494, 7.413, 19.586], [3.865, 5.614, 21.662], [4.981, 0.359, 21.948], [2.61, 1.354, 17.27], [5.324, 0.199, 19.779], [7.647, 9.103, 23.051], [3.866, 2.111, 21.66], [10.362, 7.159, 19.539], [9.117, 5.606, 21.662], [6.393, 2.103, 21.464], [8.791, 0.353, 23.473], [5.278, 1.781, 17.623], [0.732, 0.292, 13.255], [2.399, 9.107, 23.055], [1.545, 5.521, 19.284], [3.542, 3.861, 23.474], [8.686, 8.683, 18.002], [5.297, 3.99, 19.828], [8.791, 3.852, 23.472], [4.981, 3.862, 21.948], [8.796, 7.355, 23.479], [7.644, 2.102, 23.049], [6.811, 9.194, 19.344], [8.501, 5.996, 17.71], [1.862, 4.074, 15.331], [2.396, 2.11, 23.05], [6.287, 2.372, 15.987], [1.1, 3.86, 23.424], [9.118, 9.103, 21.662], [4.111, 7.443, 18.222], [6.338, 0.476, 15.136], [10.235, 7.355, 21.954], [10.231, 3.854, 21.949], [1.147, 9.098, 21.471], [7.646, 5.604, 23.051], [2.364, 1.988, 13.399], [1.602, 9.309, 19.423], [3.548, 7.362, 23.481], [1.366, 2.158, 19.345], [7.875, 0.338, 19.015], [0.77, 9.576, 17.536], [4.447, 2.328, 15.0], [6.395, 9.101, 21.467], [6.354, 7.355, 23.424], [2.532, 2.308, 15.415], [2.475, 3.778, 19.261], [6.35, 3.858, 23.422], [2.396, 5.61, 23.054], [10.565, 0.231, 19.788], [1.143, 2.103, 21.466], [0.411, 5.115, 17.579], [9.326, 3.88, 18.102], [6.394, 5.605, 21.466], [1.308, 0.541, 15.123], [1.144, 5.604, 21.468], [10.487, 3.868, 19.812], [3.787, 9.819, 15.33], [3.542, 0.361, 23.473], [9.116, 2.102, 21.658], [5.204, 7.351, 19.856], [1.105, 7.354, 23.429], [1.1, 0.359, 23.424], [7.869, 2.636, 17.302], [6.465, 5.527, 19.4], [6.668, 4.197, 15.34], [10.232, 0.354, 21.949], [4.659, 2.284, 11.953], [10.276, 1.996, 12.95], [1.614, 5.573, 16.238], [7.896, 4.108, 19.458], [4.031, 0.636, 18.451], [10.425, 2.109, 17.871], [6.662, 2.211, 19.288], [2.241, 10.057, 16.443], [8.061, 9.631, 14.24], [5.511, 9.439, 15.894], [3.123, 5.18, 12.018], [7.055, 6.169, 15.918], [4.62, 0.695, 13.38], [3.264, 9.333, 17.973], [2.815, 6.072, 17.517], [7.729, 7.291, 19.78], [10.441, 8.902, 13.921], [0.161, 6.472, 12.689], [5.725, 8.897, 17.656], [8.96, 0.138, 15.867]]}, "run_times": ["melt and quench of 2 cells with the learned potential PET-MAD, 64 runs (164 atoms): 1,965 to 5,488 s each on 4 vCPUs (AMD EPYC, Intel Xeon).", "r²SCAN relaxation, 127 runs (164 atoms): 103 to 983 s each on 16 vCPUs (AMD EPYC, Intel Xeon).", "HSE06 single point, 4 runs (164 atoms): 441 to 606 s each on 16 vCPUs (AMD EPYC)."]}